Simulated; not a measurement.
{"formula": "Sr3V2O8", "space_group": "R-3m", "property": "electric field gradients and quadrupole couplings", "method": {"name": "r²SCAN", "program": "dft", "known_error": "In our tests on 74 crystals, 83 quadrupole couplings of various elements lay typically 10% from the measured ones, and within 25% four times in five, though small ones can be far off."}, "notes": ["The gradients are for atoms at rest. Vzz is the tensor's principal value of largest size. A coupling is the size of eQVzz/h, for the isotope's tabulated quadrupole moment Q (Stone, IAEA, INDC(NDS)-0833, 2021). A site's number counts its element's sites in the structure's order.", "The remaining notes are on the crystal's structure and ground state.", "In our tests on thirteen oxides of pentavalent V, the gap in r²SCAN was from 13% narrower than the measured one to 30% wider, and more often wider."], "values": {"sites": {"Sr1": {"Vzz_1e21_V_per_m2": -12.2, "asymmetry": 0.0, "isotope": "87Sr", "quadrupole_coupling_size_MHz": 90.0, "highest_NQR_line_MHz": 15.0}, "Sr2": {"Vzz_1e21_V_per_m2": -10.1, "asymmetry": 0.0, "isotope": "87Sr", "quadrupole_coupling_size_MHz": 74.1, "highest_NQR_line_MHz": 12.4}, "V": {"Vzz_1e21_V_per_m2": -0.84, "asymmetry": 0.0, "Vzz_axis": "along c (towards a neighbouring O)", "isotope": "51V", "quadrupole_coupling_size_MHz": 1.05, "highest_NQR_line_MHz": 0.226}, "O1": {"Vzz_1e21_V_per_m2": 0.79, "asymmetry": 0.0, "isotope": "17O", "quadrupole_coupling_size_MHz": 0.487, "highest_NQR_line_MHz": 0.146}, "O2": {"Vzz_1e21_V_per_m2": -1.92, "asymmetry": 0.26, "isotope": "17O", "quadrupole_coupling_size_MHz": 1.19, "highest_NQR_line_MHz": 0.352}}}, "structure": {"cell": {"a": 5.609, "c": 20.119}, "sites": [["Sr", "3a", 0, 0, 0], ["Sr", "6c", 0, 0, 0.202], ["V", "6c", 0, 0, 0.4061], ["O", "6c", 0, 0, 0.322], ["O", "18h", 0.1659, 0.8341, 0.5652]], "relaxed_in": "r²SCAN", "starting_structure": "a measured one from the Crystallography Open Database"}, "ground_state": {"method": "r²SCAN", "program": "dft", "energy_above_hull_meV_per_atom": 0, "magnetic_order": "none"}, "notes_on_the_results": {"notes": ["By Löwdin's projections, V's d orbitals hold 3.30 electrons, and dxy + dx²−y² − (dxz + dyz)/2 − dz² is −0.03, with z along the axis of Vzz. These counts move charge from anions to cations, so they compare only between sites with like neighbours, and to about 0.03 electron. A positive imbalance makes Vzz more positive, but uneven p orbitals, which aren't counted, often outweigh it."]}, "run_times": {"this_property": ["r²SCAN single point with electric field gradients (13 atoms, 245 k-points): 5 s on 4 vCPUs (AMD EPYC).", "r²SCAN single point (13 atoms, 245 k-points): 7 s on 4 vCPUs (AMD EPYC).", "Together these used 48 vCPU-seconds."]}}